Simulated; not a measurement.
{"formula": "Fr2AuAs", "space_group": "Cmcm", "property": "Mössbauer parameters", "of": {"nucleus": "197Au"}, "method": {"name": "r²SCAN+rVV10", "program": "dft", "known_error": "Those of linear gold(I) were 11 to 38% too small, and those of square-planar gold(III) up to 1.9 mm/s off, most of all where the measured one is near zero."}, "notes": ["Spin–orbit coupling is left out, which can move the gradients at and beside Au. In our tests it moved some heavy elements' by next to nothing, and Bi's in Bi₂Se₃ by over half.", "The line was fitted to shifts from −1.47 to +2.45 mm/s, so one outside that range may be further off.", "The remaining notes are on the crystal's structure and ground state.", "Nearly all the compounds of Fr from which the hull is built are copies of like elements' compounds, so a missing competing phase is likelier than usual."], "caution": "The crystal's structure or ground state is in some doubt; see the notes after the results.", "values": {"sites": {"Au": {"isomer_shift_mm_per_s": null, "quadrupole_splitting_mm_per_s": -5.75, "Vzz_1e21_V_per_m2": -54.1, "asymmetry": 0.11, "Vzz_axis": "towards a neighbouring As"}}}, "structure": {"cell": {"a": 11.302, "b": 7.791, "c": 6.789}, "sites": [["Fr", "8g", 0.171, 0.342, 0.25], ["Au", "4a", 0, 0, 0], ["As", "4c", 0, 0.7648, 0.25]], "relaxed_in": "r²SCAN+rVV10", "starting_structure": "a guess, made by putting other elements into another crystal's structure, with its cell estimated from like compounds, by learned potentials and a fit to DFT's volumes"}, "ground_state": {"method": "r²SCAN+rVV10", "program": "dft", "energy_above_hull_meV_per_atom": 0, "magnetic_order": "none"}, "notes_on_the_results": {"notes": ["The parameters are for atoms at rest. Velocities are for the γ ray of 77.3 keV. The splitting has the sign of eQVzz, for the ground level's tabulated quadrupole moment Q of +547 mb (Stone, IAEA, INDC(NDS)-0833, 2021).", "At Au the isomer shift comes out as +4.21 mm/s.", "By Löwdin's projections in the DFT code, Au's d orbitals hold 9.75 electrons, and dxy + dx²−y² − (dxz + dyz)/2 − dz² is +0.19, with z along the axis of Vzz. These counts move charge from anions to cations, so they compare only between sites with like neighbours, and to about 0.03 electron. A positive imbalance makes Vzz more positive, but uneven p orbitals, which aren't counted, often outweigh it.", "The isomer shift is against a source in Pt, from the density at the nucleus by a straight line that is fitted to the measured shifts of 12 sites. It misses those by nearly a fifth of their range, so the shift isn't given as a value.", "The remaining notes are on the crystal's structure and ground state.", "At its size, the gap in r²SCAN+rVV10 is typically 20 to 40% too narrow, by our tests, and can be under half the real one."]}, "run_times": {"this_property": ["r²SCAN+rVV10 single point with electric field gradients (8 atoms, 144 k-points): 32 s on 4 vCPUs (Intel Xeon).", "r²SCAN+rVV10 single point (8 atoms, 144 k-points): 72 s on 4 vCPUs (Intel Xeon).", "Together these used 6.9 vCPU-minutes."]}}